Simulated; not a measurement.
{"formula": "Sr2CaTeO6", "space_group": "Fm-3m", "property": "spin–orbit splittings at the band edges", "method": {"name": "r²SCAN with spin–orbit coupling", "program": "dft", "known_error": "In our tests on 11 semiconductors with no atom heavier than tellurium, r²SCAN's split-off energies were typically 5% under the measured ones (in Carrier and Wei, arXiv:cond-mat/0403409), while its gaps are usually too narrow, and its spin splittings have had only one test against measurement (Sakano et al., arXiv:1205.3005)."}, "notes": ["The bands, and so the gap, were made self-consistent with spin–orbit coupling, with no atom moved.", "The crystal has an inversion, which with time reversal keeps every level twofold, so no band's spins are split.", "The remaining notes are on the crystal's structure and ground state.", "The gap in r²SCAN is typically 20 to 30% too narrow, by our tests."], "values": {"r²SCAN_gap_without_the_coupling_eV": 4.32, "r²SCAN_gap_with_the_coupling_eV": 4.32, "valence_top_at": "Γ", "conduction_bottom_at": "Γ", "valence_split_off_energy_eV": 0.018, "valence_spin_splitting_meV": 0, "valence_spin_splitting_coefficient_α_eV_Å": 0, "conduction_spin_splitting_meV": 0, "conduction_spin_splitting_coefficient_α_eV_Å": 0}, "measured": ["Measured on Sr2CaTeO6 (monoclinic double perovskite, P21/c): band gap 3.75 eV (ceramic, UV-vis diffuse reflectance)."], "structure": {"cell": {"a": 8.251}, "sites": [["Sr", "8c", 0.25, 0.25, 0.25], ["Ca", "4a", 0, 0, 0], ["Te", "4b", 0.5, 0.5, 0.5], ["O", "24e", 0.2684, 0, 0]], "relaxed_in": "r²SCAN", "starting_structure": "a calculated one from the Open Quantum Materials Database"}, "ground_state": {"method": "r²SCAN", "program": "dft", "energy_above_hull_meV_per_atom": 45, "magnetic_order": "none"}, "notes_on_the_results": {"notes": ["Without the coupling, the valence edge at Γ is a threefold level. With it, the edge there is fourfold, counting spins, and a twofold level lies 18 meV lower, which is the split-off energy.", "Without the coupling, the conduction edge isn't a threefold level that lies clear of the other bands, so it gets no split-off energy.", "The remaining notes are on the crystal's structure and ground state.", "The crystal lies 45 meV per atom above another structure of this formula, a measured one (COD 1536761) in space group P2_1/c."]}, "run_times": {"this_property": ["r²SCAN+SOC single point with band energies (10 atoms, 4×4×4 k-mesh, with a search for the band edges over many further k-points): 6 s on 16 vCPUs (AMD EPYC)."]}}